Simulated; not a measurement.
{"formula": "CsPuSnI6", "space_group": "P312", "property": "band gap", "method": {"name": "HSE06, without phonons or spin–orbit coupling", "program": "dft", "known_error": "We have no test on such magnets, and in our tests on four magnetic dioxides of actinides HSE06 missed the measured gap by 0.3 eV on average."}, "notes": ["HSE06's band edges were sought on its k-mesh, at points where the ground state's bands lie at or near their edges, and where its own levels pointed to a narrower gap. So a place that symmetry doesn't fix is usually taken from those bands, and is only rough.", "Spin–orbit coupling, which is left out, splits a partly filled f shell, and may change this gap markedly.", "Coordinates of k are in the reciprocal axes of the conventional cell.", "The remaining notes are on the crystal's structure and ground state.", "A partly filled 5f shell has several states in r²SCAN, and a calculation can end in one that is up to 0.1 eV per atom above the lowest, with another gap and another ranking of the magnetic orders.", "r²SCAN puts the filled 5f levels of plutonium too high and the empty ones too low, so the real gap may be much wider than r²SCAN's, as it was by 1.5 to 2 eV in our tests of three dioxides.", "r²SCAN+rVV10 can choose the wrong magnetic order, or give one to a crystal that really has none."], "caution": "The crystal's structure or ground state is in some doubt; see the notes after the results.", "values": {"band_gap_eV": 2.41, "gap_type": "direct", "valence_top_at": "near k = (0.57, −0.28, 0.32)", "conduction_bottom_at": "near k = (0.57, −0.28, 0.32)", "least_direct_gap_eV": 2.41, "band_gap_with_spin_orbit_eV": null}, "structure": {"cell": {"a": 8.149, "c": 7.819}, "sites": [["Cs", "1a", 0, 0, 0], ["Pu", "1d", "1/3", "2/3", 0.5], ["Sn", "1f", "2/3", "1/3", 0.5], ["I", "6l", 0.0058, 0.3881, 0.2636]], "relaxed_in": "r²SCAN+rVV10", "starting_structure": "a calculated one from the Alexandria database"}, "ground_state": {"method": "r²SCAN+rVV10", "program": "dft", "energy_above_hull_meV_per_atom": 43, "band_gap_eV": 1.02, "band_gap_with_spin_orbit_eV": 0.87, "magnetic_order": "ferromagnetic", "kind_of_order_is_decided_in_this_method": false}, "notes_on_the_results": {"notes": ["Both edges belong to the majority spin.", "The conduction bands are as low at A, to within 0.01 eV.", "HSE06 with spin–orbit coupling isn't set up here for magnets. The change that the coupling makes in r²SCAN+rVV10 would leave a gap of 2.26 eV, but what it does to this partly filled shell there needn't hold in HSE06.", "The remaining notes are on the crystal's structure and ground state.", "The ground state's moments on plutonium are the spins alone, without the orbital moments that spin–orbit coupling brings. The real moments on plutonium, and their order, may be quite different, or they may vanish.", "The magnetic order is undecided, since the lowest states are too close to rank with confidence. The spins lie 7.9 Å or more apart and hardly couple, so they would be paramagnetic at all but the lowest temperatures.", "A distortion to a lower symmetry strains the crystal by up to 1.3% and shifts atoms by up to 0.05 Å, which is averaged out in the structure that is given."]}, "run_times": {"this_property": ["HSE06 single point with band energies (9 atoms, 3×3×3 k-mesh, bands at 10 k-points, spin-polarised): 21 min on 16 vCPUs (Intel Xeon).", "HSE06 single point with band energies (9 atoms, 3×3×3 k-mesh, bands at 10 k-points, spin-polarised): 12 min on 32 vCPUs (Intel Xeon).", "PBEsol+U single point, 3 runs (9 atoms, 6 k-points, spin-polarised): 26 s to 2.4 min each on 4 vCPUs (Intel Xeon), summing to 4.2 min.", "PBEsol+U search for the lowest filling of the orbitals (9 atoms, 6 k-points, spin-polarised, light settings): 2.8 min on 4 vCPUs (AMD EPYC).", "Together these used 12 vCPU-hours."]}}